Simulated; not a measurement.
{"material": "ZrTe₃ on Si(111)", "family": "metallic compounds on silicon and germanium", "design": {"semiconductor": "Si", "face": "(111)", "contact": "ZrTe3"}, "name": "ZrTe₃ on Si(111)", "semiconductor": "Si", "semiconductor_face": "(111)", "contact": "ZrTe3", "contact_structure": "relaxed from COD 1559502", "contact_space_group": "P2_1/m", "spin": "none, so any magnetic order is left out", "terminating_element": null, "segregated_element": null, "method": "Periodic cells of alternating semiconductor and contact, each with two interfaces and its own orientation of the contact, which takes the strain. The learned potential PET-MAD chose each cell's endings and arrangement. Our DFT code then relaxed all but the semiconductor's middle in r²SCAN (PAW, 480 eV). A barrier joins r²SCAN's Fermi level to the bulk's HSE06 band edges through the electrostatic potential in that middle, with spin–orbit coupling in the valence edge. It and the interface energy are means of the cell's two interfaces. The interface energy is against the bulk semiconductor and the strained contact, whose strain energy is the learned potential's, at the chemical potentials given, which are in the middle of any range that is left free, and against the pure element for any added atoms. That with no reservoir has each cell at the potentials that favour it least, of those that the two crystals allow. A relaxation has settled once its forces are under 0.12 eV/Å and the next step promises under 0.03 eV, or once they are under 0.35 eV/Å and two steps have gained under 0.03 eV.", "check_against_measurements": {"summary": "This method failed its comparison with measurements on such contacts. Against published barriers of 12 compound contacts on Si and Ge, half of them sputtered nitrides and most with one reading, it was 0.30 eV off (root mean square). The difference between two contacts was 0.36 eV off, which is worse than the 0.26 eV of predicting none, and had the right sign in only 7 of 18 pairs that differ by 0.2 eV or more. Three of the nitrides, including the worst miss, had an amorphous layer at the interface, which the calculation lacks, but it fails without them too. SiGe and interface energies are unchecked. So these values are this method's, and aren't known to be a real contact's.", "properties": {}}, "notes": ["every interface is clean and at 0 K; the search lets the outer 3 to 4 Å of each crystal mix, which for a reactive metal can take up most or all of the contact, as that may be only 11 Å thick", "the search is short and can miss the lowest arrangement, and the barriers have no image lowering or band bending", "the k-mesh is shifted to leave out the zone's centre, so states at a band's very edge aren't sampled; a negative barrier means that the Fermi level lies in the band, and its size is rough", "VASP supplied the band edges' small steps from the k-mesh to the true extrema, and the spin–orbit shift"], "electron_barrier_eV": 0.7, "hole_barrier_eV": 0.42, "hse06_band_gap_eV": 1.12, "interface_energy_J_per_m2": 0.54, "interface_energy_with_no_reservoir_J_per_m2": 0.75, "values_are": "means over the cells", "cells_without_a_result": 0, "barrier_standard_error_eV": 0.1, "barrier_standard_error_is": "from the 0.14 eV by which such a contact's cells usually scatter", "chemical_potentials_against_the_elements_eV": {"Si": 0.0, "Zr": -1.65, "Te": -0.55}, "cells": [{"contact_face": "(101)", "contact_strains_percent": [4.6, -3.8], "area_angstrom2": 102.5, "formula": "Si128Te32Zr12", "electron_barrier_eV": 0.72, "hole_barrier_eV": 0.4, "interface_energy_J_per_m2": 0.44, "k_mesh": [4, 2, 1], "largest_force_eV_per_angstrom": 0.031, "relaxation_settled": true, "thickest_mixed_layer_angstrom": 0.0, "contact_atoms": 44, "contact_atoms_over_3.6_angstrom_from_the_semiconductors": 28, "structure_from_the_learned_potential": {"lattice_angstrom": [[7.693, 0.0, 0.0], [0.0, 13.324, 0.0], [1.904, -5.045, 39.245]], "species": ["Te", "Te", "Zr", "Zr", "Zr", "Zr", "Te", "Te", "Te", "Te", "Te", "Te", "Si", "Si", "Si", "Si", "Si", "Si", "Si", "Si", "Si", "Si", "Si", "Si", "Si", "Si", "Si", "Si", "Si", "Si", "Si", "Si", "Si", "Si", "Si", "Si", "Si", "Si", "Si", "Si", "Si", "Si", "Si", "Si", "Si", "Si", "Si", "Si", "Si", "Si", "Si", "Si", "Si", "Si", "Si", "Si", "Si", "Si", "Si", "Si", "Si", "Si", "Si", "Si", "Si", "Si", "Si", "Si", "Si", "Si", "Si", "Si", "Si", "Si", "Si", "Si", "Si", "Si", "Si", "Si", "Si", "Si", "Si", "Si", "Si", "Si", "Si", "Si", "Si", "Si", "Si", "Si", "Si", "Si", "Si", "Si", "Si", "Si", "Si", "Si", "Si", "Si", "Si", "Si", "Si", "Si", "Si", "Si", "Si", "Si", "Si", "Si", "Si", "Si", "Si", "Si", "Si", "Si", "Si", "Si", "Si", "Si", "Si", "Si", "Si", "Si", "Si", "Si", "Si", "Si", "Si", "Si", "Si", "Si", "Si", "Si", "Si", "Si", "Si", "Si", "Te", "Te", "Te", "Te", "Te", "Te", "Zr", "Zr", "Zr", "Zr", "Te", "Te", "Te", "Te", "Te", "Te", "Te", "Te", "Te", "Te", "Zr", "Zr", "Zr", "Zr", "Te", "Te", "Te", "Te", "Te", "Te", "Te", "Te"], "cartesian_positions_angstrom": [[3.859, 12.186, -16.872], [0.013, 12.186, -16.872], [5.781, 0.517, -15.604], [1.934, 0.517, -15.604], [3.858, 8.958, -14.259], [0.012, 8.958, -14.259], [0.013, 2.14, -14.102], [3.86, 2.14, -14.102], [1.94, 6.684, -13.833], [5.786, 6.684, -13.833], [5.787, 11.347, -13.763], [1.941, 11.347, -13.763], [0.01, 8.91, -11.431], [3.856, 8.91, -11.431], [1.933, 5.724, -11.404], [5.78, 5.723, -11.405], [0.014, 2.203, -11.497], [3.859, 2.202, -11.497], [5.783, 12.091, -11.31], [1.936, 12.092, -11.31], [5.782, 3.4, -10.788], [1.936, 3.401, -10.789], [0.012, 13.302, -10.677], [3.859, 13.301, -10.677], [0.01, 6.738, -10.532], [3.857, 6.738, -10.532], [5.78, 9.909, -10.491], [1.934, 9.91, -10.492], [1.929, 3.344, -8.354], [5.776, 3.343, -8.354], [0.007, 6.661, -8.199], [3.852, 6.66, -8.199], [0.006, 13.328, -8.286], [3.852, 13.328, -8.286], [5.776, 9.982, -8.174], [1.929, 9.983, -8.174], [0.006, 4.427, -7.485], [3.853, 4.426, -7.485], [5.775, 1.128, -7.498], [1.929, 1.129, -7.498], [0.006, 11.111, -7.446], [3.852, 11.111, -7.447], [5.776, 7.761, -7.425], [1.929, 7.762, -7.425], [5.77, 7.773, -5.104], [1.923, 7.773, -5.104], [0.0, 11.104, -5.104], [5.77, 1.11, -5.104], [3.846, 11.104, -5.104], [1.923, 1.11, -5.104], [0.0, 4.442, -5.104], [3.846, 4.442, -5.104], [0.0, 8.883, -4.318], [3.846, 8.883, -4.318], [1.923, 12.214, -4.318], [0.0, 2.221, -4.318], [5.77, 12.214, -4.318], [3.846, 2.221, -4.318], [1.923, 5.552, -4.318], [5.77, 5.552, -4.318], [0.0, 8.883, -1.963], [3.846, 8.883, -1.963], [1.923, 12.214, -1.963], [0.0, 2.221, -1.963], [5.77, 12.214, -1.963], [3.846, 2.221, -1.963], [1.923, 5.552, -1.963], [5.77, 5.552, -1.963], [1.923, 9.993, -1.178], [5.77, 9.993, -1.178], [3.846, 13.324, -1.178], [1.923, 3.331, -1.178], [0.0, 0.0, -1.178], [5.77, 3.331, -1.178], [3.846, 6.662, -1.178], [0.0, 6.662, -1.178], [1.923, 9.993, 1.178], [5.77, 9.993, 1.178], [3.846, 13.324, 1.178], [1.923, 3.331, 1.178], [7.693, 13.324, 1.178], [5.77, 3.331, 1.178], [3.846, 6.662, 1.178], [7.693, 6.662, 1.178], [3.846, 11.104, 1.963], [0.0, 11.104, 1.963], [5.77, 1.11, 1.963], [3.846, 4.442, 1.963], [1.923, 1.11, 1.963], [0.0, 4.442, 1.963], [5.77, 7.773, 1.963], [1.923, 7.773, 1.963], [3.846, 11.104, 4.318], [7.693, 11.104, 4.318], [5.77, 1.11, 4.318], [3.846, 4.442, 4.318], [1.923, 1.11, 4.318], [7.693, 4.442, 4.318], [5.77, 7.773, 4.318], [1.923, 7.773, 4.318], [5.77, 12.214, 5.104], [1.923, 12.214, 5.104], [0.0, 2.221, 5.104], [5.77, 5.552, 5.104], [3.846, 2.221, 5.104], [1.923, 5.552, 5.104], [0.0, 8.883, 5.104], [3.846, 8.883, 5.104], [1.918, 5.562, 7.426], [5.764, 5.562, 7.426], [3.841, 2.214, 7.447], [-0.006, 2.214, 7.447], [1.916, 12.194, 7.496], [5.763, 12.194, 7.496], [3.841, 8.894, 7.484], [-0.006, 8.894, 7.484], [1.917, 3.342, 8.179], [5.764, 3.342, 8.179], [-0.008, 13.321, 8.285], [3.839, 13.321, 8.285], [3.841, 6.662, 8.203], [-0.006, 6.662, 8.203], [5.763, 9.977, 8.354], [1.917, 9.977, 8.353], [1.914, 3.418, 10.496], [5.761, 3.417, 10.497], [3.835, 6.586, 10.535], [7.682, 6.588, 10.535], [3.835, 0.024, 10.673], [7.683, 0.025, 10.673], [5.759, 9.923, 10.788], [1.912, 9.924, 10.788], [1.912, 1.234, 11.312], [5.758, 1.233, 11.312], [3.836, 11.124, 11.496], [7.681, 11.125, 11.496], [1.913, 7.602, 11.41], [5.758, 7.6, 11.41], [3.837, 4.416, 11.439], [7.683, 4.416, 11.439], [5.762, 1.972, 13.763], [1.915, 1.972, 13.763], [1.917, 6.629, 13.836], [5.764, 6.629, 13.836], [3.838, 11.206, 14.098], [-0.009, 11.206, 14.098], [3.843, 4.364, 14.26], [-0.004, 4.364, 14.26], [1.916, 12.812, 15.609], [5.763, 12.812, 15.609], [-0.007, 1.148, 16.872], [3.84, 1.148, 16.872], [5.766, 4.446, 16.367], [1.92, 4.446, 16.367], [7.693, 8.207, 17.449], [3.847, 8.207, 17.449], [5.766, 11.337, 18.12], [1.919, 11.337, 18.12], [5.767, 1.987, 19.834], [1.92, 1.987, 19.834], [-0.003, -0.23, 19.598], [3.844, -0.23, 19.598], [5.767, 8.521, 19.646], [1.921, 8.521, 19.646], [-0.004, 6.303, 19.409], [3.843, 6.303, 19.409], [7.688, 10.277, 21.131], [3.842, 10.277, 21.131], [5.77, 0.09, 21.799], [1.923, 0.09, 21.799], [7.686, 3.833, 22.882], [3.839, 3.832, 22.882]]}, "structure_relaxed_in_r2scan": {"lattice_angstrom": [[7.693, 0.0, 0.0], [0.0, 13.324, 0.0], [1.91, -5.025, 39.239]], "species": ["Te", "Te", "Zr", "Zr", "Zr", "Zr", "Te", "Te", "Te", "Te", "Te", "Te", "Si", "Si", "Si", "Si", "Si", "Si", "Si", "Si", "Si", "Si", "Si", "Si", "Si", "Si", "Si", "Si", "Si", "Si", "Si", "Si", "Si", "Si", "Si", "Si", "Si", "Si", "Si", "Si", "Si", "Si", "Si", "Si", "Si", "Si", "Si", "Si", "Si", "Si", "Si", "Si", "Si", "Si", "Si", "Si", "Si", "Si", "Si", "Si", "Si", "Si", "Si", "Si", "Si", "Si", "Si", "Si", "Si", "Si", "Si", "Si", "Si", "Si", "Si", "Si", "Si", "Si", "Si", "Si", "Si", "Si", "Si", "Si", "Si", "Si", "Si", "Si", "Si", "Si", "Si", "Si", "Si", "Si", "Si", "Si", "Si", "Si", "Si", "Si", "Si", "Si", "Si", "Si", "Si", "Si", "Si", "Si", "Si", "Si", "Si", "Si", "Si", "Si", "Si", "Si", "Si", "Si", "Si", "Si", "Si", "Si", "Si", "Si", "Si", "Si", "Si", "Si", "Si", "Si", "Si", "Si", "Si", "Si", "Si", "Si", "Si", "Si", "Si", "Si", "Te", "Te", "Te", "Te", "Te", "Te", "Zr", "Zr", "Zr", "Zr", "Te", "Te", "Te", "Te", "Te", "Te", "Te", "Te", "Te", "Te", "Zr", "Zr", "Zr", "Zr", "Te", "Te", "Te", "Te", "Te", "Te", "Te", "Te"], "cartesian_positions_angstrom": [[3.856, 12.224, -16.876], [0.01, 12.224, -16.876], [5.779, 0.504, -15.588], [1.933, 0.504, -15.588], [3.855, 8.907, -14.264], [0.008, 8.907, -14.264], [0.01, 2.104, -14.054], [3.856, 2.104, -14.054], [1.931, 6.649, -13.824], [5.777, 6.649, -13.824], [5.778, 11.322, -13.765], [1.932, 11.322, -13.765], [0.007, 8.917, -11.468], [3.853, 8.917, -11.468], [1.93, 5.726, -11.386], [5.777, 5.726, -11.386], [0.007, 2.2, -11.444], [3.854, 2.2, -11.444], [5.777, 12.087, -11.307], [1.93, 12.087, -11.307], [5.777, 3.414, -10.773], [1.93, 3.415, -10.773], [0.007, 13.287, -10.669], [3.853, 13.287, -10.669], [0.007, 6.757, -10.532], [3.853, 6.757, -10.532], [5.776, 9.893, -10.508], [1.93, 9.893, -10.508], [1.927, 3.342, -8.344], [5.774, 3.342, -8.344], [0.004, 6.67, -8.206], [3.851, 6.67, -8.206], [0.004, 13.323, -8.28], [3.85, 13.323, -8.28], [5.774, 9.979, -8.189], [1.927, 9.979, -8.189], [0.004, 4.436, -7.49], [3.85, 4.436, -7.49], [5.773, 1.125, -7.498], [1.927, 1.126, -7.498], [0.004, 11.106, -7.45], [3.85, 11.106, -7.45], [5.774, 7.765, -7.424], [1.927, 7.765, -7.424], [5.77, 7.773, -5.104], [1.923, 7.773, -5.104], [0.0, 11.104, -5.104], [5.77, 1.11, -5.104], [3.846, 11.104, -5.104], [1.923, 1.11, -5.104], [0.0, 4.442, -5.104], [3.846, 4.442, -5.104], [0.0, 8.883, -4.318], [3.846, 8.883, -4.318], [1.923, 12.214, -4.318], [0.0, 2.221, -4.318], [5.77, 12.214, -4.318], [3.846, 2.221, -4.318], [1.923, 5.552, -4.318], [5.77, 5.552, -4.318], [0.0, 8.883, -1.963], [3.846, 8.883, -1.963], [1.923, 12.214, -1.963], [0.0, 2.221, -1.963], [5.77, 12.214, -1.963], [3.846, 2.221, -1.963], [1.923, 5.552, -1.963], [5.77, 5.552, -1.963], [1.923, 9.993, -1.178], [5.77, 9.993, -1.178], [3.846, 13.324, -1.178], [1.923, 3.331, -1.178], [0.0, 0.0, -1.178], [5.77, 3.331, -1.178], [3.846, 6.662, -1.178], [0.0, 6.662, -1.178], [1.923, 9.993, 1.178], [5.77, 9.993, 1.178], [3.846, 13.324, 1.178], [1.923, 3.331, 1.178], [7.693, 13.324, 1.178], [5.77, 3.331, 1.178], [3.846, 6.662, 1.178], [7.693, 6.662, 1.178], [3.846, 11.104, 1.963], [0.0, 11.104, 1.963], [5.77, 1.11, 1.963], [3.846, 4.442, 1.963], [1.923, 1.11, 1.963], [0.0, 4.442, 1.963], [5.77, 7.773, 1.963], [1.923, 7.773, 1.963], [3.846, 11.104, 4.318], [7.693, 11.104, 4.318], [5.77, 1.11, 4.318], [3.846, 4.442, 4.318], [1.923, 1.11, 4.318], [7.693, 4.442, 4.318], [5.77, 7.773, 4.318], [1.923, 7.773, 4.318], [5.77, 12.214, 5.104], [1.923, 12.214, 5.104], [0.0, 2.221, 5.104], [5.77, 5.552, 5.104], [3.846, 2.221, 5.104], [1.923, 5.552, 5.104], [0.0, 8.883, 5.104], [3.846, 8.883, 5.104], [1.92, 5.558, 7.425], [5.766, 5.558, 7.425], [3.843, 2.218, 7.451], [-0.003, 2.218, 7.451], [1.92, 12.198, 7.498], [5.766, 12.198, 7.498], [3.843, 8.888, 7.491], [-0.003, 8.888, 7.491], [1.92, 3.345, 8.19], [5.766, 3.345, 8.19], [-0.004, 13.325, 8.28], [3.843, 13.325, 8.28], [3.843, 6.653, 8.207], [-0.004, 6.653, 8.207], [5.766, 9.981, 8.345], [1.92, 9.981, 8.345], [1.918, 3.431, 10.509], [5.765, 3.431, 10.509], [3.841, 6.566, 10.534], [7.687, 6.566, 10.534], [3.841, 0.038, 10.669], [7.687, 0.038, 10.669], [5.764, 9.909, 10.775], [1.917, 9.909, 10.775], [1.918, 1.237, 11.308], [5.764, 1.237, 11.308], [3.84, 11.124, 11.444], [7.686, 11.124, 11.444], [1.918, 7.597, 11.388], [5.764, 7.597, 11.388], [3.842, 4.407, 11.47], [7.688, 4.407, 11.47], [5.765, 2.002, 13.766], [1.918, 2.002, 13.766], [1.918, 6.673, 13.826], [5.765, 6.673, 13.826], [3.841, 11.228, 14.053], [-0.005, 11.228, 14.054], [3.842, 4.416, 14.265], [-0.004, 4.416, 14.265], [1.918, 12.821, 15.592], [5.765, 12.822, 15.592], [-0.004, 1.101, 16.879], [3.842, 1.101, 16.879], [5.765, 4.455, 16.381], [1.919, 4.455, 16.381], [7.69, 8.199, 17.44], [3.843, 8.199, 17.44], [5.766, 11.326, 18.115], [1.92, 11.326, 18.115], [5.767, 1.977, 19.83], [1.92, 1.977, 19.83], [-0.003, -0.25, 19.607], [3.843, -0.25, 19.607], [5.766, 8.549, 19.637], [1.92, 8.548, 19.637], [-0.003, 6.322, 19.413], [3.844, 6.322, 19.413], [7.69, 10.297, 21.128], [3.843, 10.297, 21.128], [5.766, 0.1, 21.803], [1.92, 0.1, 21.803], [7.688, 3.842, 22.859], [3.841, 3.842, 22.859]]}}, {"contact_face": "(101)", "contact_strains_percent": [4.6, -3.8], "area_angstrom2": 102.5, "formula": "Si128Te33Zr13", "electron_barrier_eV": 0.69, "hole_barrier_eV": 0.43, "interface_energy_J_per_m2": 0.64, "k_mesh": [4, 2, 1], "largest_force_eV_per_angstrom": 0.113, "relaxation_settled": true, "thickest_mixed_layer_angstrom": 0.0, "contact_atoms": 46, "contact_atoms_over_3.6_angstrom_from_the_semiconductors": 30, "structure_from_the_learned_potential": {"lattice_angstrom": [[7.693, 0.0, 0.0], [0.0, 13.324, 0.0], [0.013, 6.344, 39.663]], "species": ["Te", "Te", "Zr", "Zr", "Zr", "Zr", "Te", "Te", "Te", "Te", "Te", "Te", "Si", "Si", "Si", "Si", "Si", "Si", "Si", "Si", "Si", "Si", "Si", "Si", "Si", "Si", "Si", "Si", "Si", "Si", "Si", "Si", "Si", "Si", "Si", "Si", "Si", "Si", "Si", "Si", "Si", "Si", "Si", "Si", "Si", "Si", "Si", "Si", "Si", "Si", "Si", "Si", "Si", "Si", "Si", "Si", "Si", "Si", "Si", "Si", "Si", "Si", "Si", "Si", "Si", "Si", "Si", "Si", "Si", "Si", "Si", "Si", "Si", "Si", "Si", "Si", "Si", "Si", "Si", "Si", "Si", "Si", "Si", "Si", "Si", "Si", "Si", "Si", "Si", "Si", "Si", "Si", "Si", "Si", "Si", "Si", "Si", "Si", "Si", "Si", "Si", "Si", "Si", "Si", "Si", "Si", "Si", "Si", "Si", "Si", "Si", "Si", "Si", "Si", "Si", "Si", "Si", "Si", "Si", "Si", "Si", "Si", "Si", "Si", "Si", "Si", "Si", "Si", "Si", "Si", "Si", "Si", "Si", "Si", "Si", "Si", "Si", "Si", "Si", "Si", "Te", "Te", "Te", "Te", "Te", "Te", "Zr", "Zr", "Zr", "Zr", "Te", "Zr", "Te", "Te", "Te", "Te", "Te", "Te", "Te", "Te", "Te", "Te", "Zr", "Zr", "Zr", "Zr", "Te", "Te", "Te", "Te", "Te", "Te", "Te", "Te"], "cartesian_positions_angstrom": [[3.877, 5.74, -16.728], [0.011, 5.718, -16.758], [1.94, 4.02, -15.558], [5.79, 3.992, -15.57], [3.863, 8.902, -14.297], [0.015, 8.908, -14.294], [3.864, 2.362, -14.099], [0.023, 2.363, -14.097], [5.785, 11.19, -13.907], [1.941, 11.188, -13.901], [1.936, 6.515, -13.716], [5.787, 6.511, -13.722], [5.782, 12.065, -11.456], [1.936, 12.069, -11.451], [0.009, 8.901, -11.446], [3.855, 8.901, -11.448], [3.858, 2.242, -11.49], [0.011, 2.242, -11.486], [1.933, 5.695, -11.279], [5.78, 5.695, -11.284], [3.859, 13.281, -10.773], [0.011, 13.28, -10.773], [1.934, 3.383, -10.721], [5.78, 3.384, -10.721], [5.778, 9.921, -10.523], [1.932, 9.923, -10.522], [3.857, 6.757, -10.484], [0.009, 6.758, -10.482], [0.006, 13.322, -8.348], [3.852, 13.321, -8.348], [5.776, 3.331, -8.313], [1.929, 3.332, -8.312], [5.776, 9.994, -8.199], [1.929, 9.994, -8.198], [3.853, 6.666, -8.163], [0.006, 6.667, -8.162], [1.929, 1.104, -7.51], [5.775, 1.103, -7.51], [0.006, 11.119, -7.46], [3.852, 11.118, -7.46], [0.005, 4.426, -7.468], [3.853, 4.425, -7.468], [1.93, 7.782, -7.418], [5.775, 7.782, -7.418], [5.77, 7.773, -5.104], [1.923, 7.773, -5.104], [0.0, 11.104, -5.104], [5.77, 1.11, -5.104], [3.846, 11.104, -5.104], [1.923, 1.11, -5.104], [0.0, 4.442, -5.104], [3.846, 4.442, -5.104], [0.0, 8.883, -4.318], [3.846, 8.883, -4.318], [1.923, 12.214, -4.318], [0.0, 2.221, -4.318], [5.77, 12.214, -4.318], [3.846, 2.221, -4.318], [1.923, 5.552, -4.318], [5.77, 5.552, -4.318], [0.0, 8.883, -1.963], [3.846, 8.883, -1.963], [1.923, 12.214, -1.963], [0.0, 2.221, -1.963], [5.77, 12.214, -1.963], [3.846, 2.221, -1.963], [1.923, 5.552, -1.963], [5.77, 5.552, -1.963], [1.923, 9.993, -1.178], [5.77, 9.993, -1.178], [3.846, 13.324, -1.178], [1.923, 3.331, -1.178], [0.0, 0.0, -1.178], [5.77, 3.331, -1.178], [3.846, 6.662, -1.178], [0.0, 6.662, -1.178], [1.923, 9.993, 1.178], [5.77, 9.993, 1.178], [3.846, 13.324, 1.178], [1.923, 3.331, 1.178], [7.693, 13.324, 1.178], [5.77, 3.331, 1.178], [3.846, 6.662, 1.178], [7.693, 6.662, 1.178], [3.846, 11.104, 1.963], [0.0, 11.104, 1.963], [5.77, 1.11, 1.963], [3.846, 4.442, 1.963], [1.923, 1.11, 1.963], [0.0, 4.442, 1.963], [5.77, 7.773, 1.963], [1.923, 7.773, 1.963], [3.846, 11.104, 4.318], [7.693, 11.104, 4.318], [5.77, 1.11, 4.318], [3.846, 4.442, 4.318], [1.923, 1.11, 4.318], [7.693, 4.442, 4.318], [5.77, 7.773, 4.318], [1.923, 7.773, 4.318], [5.77, 12.214, 5.104], [1.923, 12.214, 5.104], [0.0, 2.221, 5.104], [5.77, 5.552, 5.104], [3.846, 2.221, 5.104], [1.923, 5.552, 5.104], [0.0, 8.883, 5.104], [3.846, 8.883, 5.104], [3.841, 2.207, 7.431], [-0.002, 2.222, 7.424], [5.765, 5.552, 7.455], [1.916, 5.564, 7.469], [-0.012, 8.882, 7.506], [3.84, 8.894, 7.504], [1.916, 12.206, 7.458], [5.763, 12.206, 7.458], [1.923, 3.33, 8.188], [5.762, 3.322, 8.185], [3.852, 6.658, 8.278], [-0.018, 6.65, 8.304], [1.909, 9.999, 8.328], [5.764, 10.001, 8.332], [3.84, 13.315, 8.221], [-0.007, 13.333, 8.19], [1.926, 3.267, 10.517], [5.747, 3.256, 10.513], [3.859, 6.612, 10.663], [-0.045, 6.575, 10.705], [1.894, 10.052, 10.745], [5.761, 10.042, 10.747], [3.833, 0.059, 10.557], [7.684, 0.112, 10.508], [3.842, 4.332, 11.336], [-0.014, 4.279, 11.353], [1.905, 7.739, 11.319], [5.752, 7.775, 11.471], [3.828, 11.215, 11.452], [1.919, 1.113, 11.457], [5.75, 1.103, 11.457], [7.671, 11.284, 11.415], [3.868, 3.535, 13.817], [7.691, 3.435, 13.807], [2.086, 7.223, 13.841], [5.715, 7.843, 14.118], [3.812, 11.909, 13.955], [7.662, 12.317, 13.815], [5.745, 1.162, 14.284], [1.922, 1.161, 14.28], [3.958, 6.052, 15.677], [7.836, 6.785, 15.987], [8.414, 9.667, 15.742], [3.42, 9.221, 15.571], [6.007, 4.816, 17.106], [1.865, 4.762, 17.074], [7.681, 1.213, 16.379], [3.838, 1.193, 16.394], [5.754, 11.137, 17.971], [1.903, 11.408, 17.978], [7.683, 7.976, 18.63], [3.836, 7.835, 18.142], [7.716, 3.947, 20.154], [3.864, 3.923, 19.986], [5.791, 6.143, 19.866], [1.935, 6.141, 19.844], [7.732, 10.856, 20.151], [3.847, 10.924, 20.185], [5.82, 13.097, 19.926], [1.988, 13.16, 20.166], [5.76, 9.015, 21.49], [1.986, 9.017, 21.502], [7.712, 5.861, 22.092], [3.854, 5.757, 22.019], [5.802, 2.03, 23.249], [1.951, 2.048, 23.261]]}, "structure_relaxed_in_r2scan": {"lattice_angstrom": [[7.693, 0.0, 0.0], [0.0, 13.324, 0.0], [0.03, 6.391, 39.65]], "species": ["Te", "Te", "Zr", "Zr", "Zr", "Zr", "Te", "Te", "Te", "Te", "Te", "Te", "Si", "Si", "Si", "Si", "Si", "Si", "Si", "Si", "Si", "Si", "Si", "Si", "Si", "Si", "Si", "Si", "Si", "Si", "Si", "Si", "Si", "Si", "Si", "Si", "Si", "Si", "Si", "Si", "Si", "Si", "Si", "Si", "Si", "Si", "Si", "Si", "Si", "Si", "Si", "Si", "Si", "Si", "Si", "Si", "Si", "Si", "Si", "Si", "Si", "Si", "Si", "Si", "Si", "Si", "Si", "Si", "Si", "Si", "Si", "Si", "Si", "Si", "Si", "Si", "Si", "Si", "Si", "Si", "Si", "Si", "Si", "Si", "Si", "Si", "Si", "Si", "Si", "Si", "Si", "Si", "Si", "Si", "Si", "Si", "Si", "Si", "Si", "Si", "Si", "Si", "Si", "Si", "Si", "Si", "Si", "Si", "Si", "Si", "Si", "Si", "Si", "Si", "Si", "Si", "Si", "Si", "Si", "Si", "Si", "Si", "Si", "Si", "Si", "Si", "Si", "Si", "Si", "Si", "Si", "Si", "Si", "Si", "Si", "Si", "Si", "Si", "Si", "Si", "Te", "Te", "Te", "Te", "Te", "Te", "Zr", "Zr", "Zr", "Zr", "Te", "Zr", "Te", "Te", "Te", "Te", "Te", "Te", "Te", "Te", "Te", "Te", "Zr", "Zr", "Zr", "Zr", "Te", "Te", "Te", "Te", "Te", "Te", "Te", "Te"], "cartesian_positions_angstrom": [[3.864, 5.63, -16.772], [0.004, 5.617, -16.795], [1.936, 3.983, -15.568], [5.783, 3.957, -15.588], [3.853, 8.899, -14.288], [0.006, 8.901, -14.288], [3.856, 2.393, -14.033], [0.01, 2.403, -14.029], [5.775, 11.195, -13.886], [1.93, 11.193, -13.874], [1.929, 6.526, -13.72], [5.778, 6.52, -13.724], [5.775, 12.055, -11.429], [1.928, 12.06, -11.423], [0.006, 8.917, -11.474], [3.85, 8.917, -11.474], [3.853, 2.219, -11.426], [0.006, 2.218, -11.423], [1.928, 5.687, -11.277], [5.775, 5.689, -11.28], [3.852, 13.256, -10.748], [0.004, 13.256, -10.747], [1.93, 3.385, -10.7], [5.776, 3.387, -10.701], [5.774, 9.901, -10.524], [1.928, 9.904, -10.521], [3.852, 6.775, -10.501], [0.005, 6.775, -10.5], [0.001, 13.317, -8.333], [3.851, 13.316, -8.334], [5.772, 3.332, -8.297], [1.927, 3.331, -8.297], [5.772, 9.986, -8.202], [1.926, 9.984, -8.201], [3.85, 6.673, -8.178], [0.003, 6.673, -8.177], [1.926, 1.1, -7.508], [5.772, 1.102, -7.506], [0.003, 11.11, -7.46], [3.849, 11.11, -7.46], [0.003, 4.436, -7.474], [3.849, 4.436, -7.474], [1.926, 7.777, -7.419], [5.772, 7.778, -7.42], [5.77, 7.773, -5.104], [1.923, 7.773, -5.104], [0.0, 11.104, -5.104], [5.77, 1.11, -5.104], [3.846, 11.104, -5.104], [1.923, 1.11, -5.104], [0.0, 4.442, -5.104], [3.846, 4.442, -5.104], [0.0, 8.883, -4.318], [3.846, 8.883, -4.318], [1.923, 12.214, -4.318], [0.0, 2.221, -4.318], [5.77, 12.214, -4.318], [3.846, 2.221, -4.318], [1.923, 5.552, -4.318], [5.77, 5.552, -4.318], [0.0, 8.883, -1.963], [3.846, 8.883, -1.963], [1.923, 12.214, -1.963], [0.0, 2.221, -1.963], [5.77, 12.214, -1.963], [3.846, 2.221, -1.963], [1.923, 5.552, -1.963], [5.77, 5.552, -1.963], [1.923, 9.993, -1.178], [5.77, 9.993, -1.178], [3.846, 13.324, -1.178], [1.923, 3.331, -1.178], [0.0, 0.0, -1.178], [5.77, 3.331, -1.178], [3.846, 6.662, -1.178], [0.0, 6.662, -1.178], [1.923, 9.993, 1.178], [5.77, 9.993, 1.178], [3.846, 13.324, 1.178], [1.923, 3.331, 1.178], [7.693, 13.324, 1.178], [5.77, 3.331, 1.178], [3.846, 6.662, 1.178], [7.693, 6.662, 1.178], [3.846, 11.104, 1.963], [0.0, 11.104, 1.963], [5.77, 1.11, 1.963], [3.846, 4.442, 1.963], [1.923, 1.11, 1.963], [0.0, 4.442, 1.963], [5.77, 7.773, 1.963], [1.923, 7.773, 1.963], [3.846, 11.104, 4.318], [7.693, 11.104, 4.318], [5.77, 1.11, 4.318], [3.846, 4.442, 4.318], [1.923, 1.11, 4.318], [7.693, 4.442, 4.318], [5.77, 7.773, 4.318], [1.923, 7.773, 4.318], [5.77, 12.214, 5.104], [1.923, 12.214, 5.104], [0.0, 2.221, 5.104], [5.77, 5.552, 5.104], [3.846, 2.221, 5.104], [1.923, 5.552, 5.104], [0.0, 8.883, 5.104], [3.846, 8.883, 5.104], [3.841, 2.208, 7.43], [-0.001, 2.226, 7.424], [5.767, 5.54, 7.453], [1.919, 5.556, 7.472], [-0.009, 8.888, 7.504], [3.842, 8.895, 7.504], [1.919, 12.213, 7.463], [5.765, 12.217, 7.464], [1.925, 3.324, 8.197], [5.761, 3.316, 8.194], [3.86, 6.656, 8.258], [-0.022, 6.652, 8.276], [1.912, 10.006, 8.326], [5.766, 10.01, 8.326], [3.841, 13.327, 8.238], [-0.003, 13.344, 8.204], [1.926, 3.244, 10.526], [5.755, 3.238, 10.523], [3.854, 6.612, 10.637], [-0.039, 6.575, 10.669], [1.895, 10.066, 10.74], [5.77, 10.067, 10.739], [3.838, 0.084, 10.576], [7.687, 0.126, 10.525], [3.844, 4.337, 11.312], [-0.008, 4.293, 11.331], [1.899, 7.751, 11.272], [5.758, 7.789, 11.408], [3.833, 11.222, 11.436], [1.915, 1.101, 11.5], [5.766, 1.098, 11.5], [7.679, 11.295, 11.422], [3.868, 3.559, 13.794], [7.702, 3.512, 13.804], [2.091, 7.234, 13.794], [5.715, 7.812, 14.058], [3.82, 11.908, 13.933], [7.66, 12.327, 13.84], [5.783, 1.226, 14.317], [1.914, 1.203, 14.314], [3.951, 6.06, 15.649], [7.838, 6.737, 15.964], [8.46, 9.603, 15.742], [3.455, 9.197, 15.54], [5.976, 4.881, 17.141], [1.904, 4.835, 17.107], [7.7, 1.256, 16.423], [3.853, 1.207, 16.408], [5.766, 11.138, 17.917], [1.891, 11.379, 17.912], [7.677, 7.96, 18.616], [3.845, 7.995, 18.284], [7.71, 3.972, 20.144], [3.848, 3.958, 20.043], [5.786, 6.176, 19.913], [1.937, 6.198, 19.888], [7.741, 10.791, 20.088], [3.857, 10.821, 20.12], [5.824, 13.042, 19.906], [2.011, 13.089, 20.152], [5.782, 8.969, 21.486], [1.968, 8.966, 21.506], [7.717, 5.822, 22.126], [3.856, 5.778, 22.072], [5.807, 2.033, 23.225], [1.96, 2.063, 23.255]]}}], "notes_on_the_results": {"notes": ["the search could add or remove atoms at the chemical potentials given, as if from a reservoir, and the interface energy includes what that gained; had the two crystals been their only source, with pure elements left over, the same cells would give 0.75 J/m², or less if those elements reacted in turn"]}, "run_times": ["structure search with the learned potential PET-MAD, 2 runs (172 to 174 atoms): 575 to 856 s each on 16 vCPUs (Intel Xeon).", "r²SCAN relaxation in our DFT code, 2 runs (172 to 174 atoms): 175 to 286 s each on 16 vCPUs (AMD EPYC, Intel Xeon).", "r²SCAN single point in our DFT code (172 atoms): 339 s on 16 vCPUs (AMD EPYC).", "r²SCAN single point in our DFT code (174 atoms): 109 s on 16 vCPUs (AMD EPYC)."]}